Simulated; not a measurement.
{"formula": "TiNbMo", "space_group": "Fmm2", "property": "relaxed structure and formation energy", "method": {"name": "r²SCAN", "program": "dft", "known_error": "On alloys and other crystals with few anions or none in our tests, it missed measured formation enthalpies by 0.05 eV per atom and volumes by 1.5% on average. Its competing phases and elements may have used any of our builds. Put on one zero, their energies agreed within 0.13 meV per atom in nine of ten, but about one magnetic run in fifty ended in another state."}, "notes": ["A learned potential took the relaxation's first steps, and DFT finished it. No distortion of lower symmetry was looked for, except any that an order of spins or orbitals brings, so the crystal may be unstable against one.", "The hull is built from a list of measured and predicted phases of these elements, in the same method. Most of those were relaxed by a learned potential and then loosely by DFT, which in a few left the potential's cell as it was.", "In our tests the cohesive energies of 22 transition metals missed by 0.4 eV per atom on average, and a compound carries its elements' errors in proportion.", "The states at the Fermi level are averaged over about 0.1 eV.", "The formation energy is relative to ω-Ti (lower in r²SCAN than its usual form), bcc Nb and bcc Mo."], "structure": {"cell": {"a": 3.213, "b": 4.703, "c": 13.286}, "sites": [["Ti", "4a", 0, 0, 0], ["Nb", "4a", 0, 0, 0.3208], ["Mo", "4a", 0, 0, 0.6582]], "relaxed_in": "r²SCAN", "before_relaxation": {"source": "a calculated one, made by putting other elements into a structure from the Materials Project or the Crystallography Open Database and relaxing it with the learned potential PET-OMat", "space_group": "Fmm2", "cell": {"a": 3.235, "b": 4.74, "c": 13.247}, "sites": [["Ti", "4a", 0, 0, 0], ["Nb", "4a", 0, 0, 0.3211], ["Mo", "4a", 0, 0, 0.6573]]}}, "values": {"formation_energy_eV_per_atom": -0.024, "energy_above_hull_meV_per_atom": 70, "cohesive_energy_eV_per_atom": 5.61, "band_gap_eV": 0.0, "states_at_fermi_level_per_eV_per_atom": 1.19, "unenhanced_sommerfeld_coefficient_mJ_per_K2_per_mol_of_atoms": 2.79, "density_g_per_cm3": 7.83, "volume_Å3_per_atom": 16.73, "magnetic_order": "none", "dimensions_of_bonding": 3, "is_polar": true, "nearest_neighbours_Å": {"Ti–Mo": 2.65, "Nb–Mo": 2.69}, "neighbours": {"Ti": "4 Mo (2 at 2.65 and 2 at 3.15 Å), 6 Ti (4 at 2.85 and 2 at 3.21 Å) and 4 Nb (2 at 2.87 and 2 at 3.35 Å)", "Nb": "4 Mo (2 at 2.69 and 2 at 3.19 Å), 6 Nb (4 at 2.85 and 2 at 3.21 Å) and 4 Ti (2 at 2.87 and 2 at 3.35 Å)", "Mo": "4 Ti (2 at 2.65 and 2 at 3.15 Å), 4 Nb (2 at 2.69 and 2 at 3.19 Å) and 6 Mo (4 at 2.85 and 2 at 3.21 Å)"}, "lowest_mixture_of_other_formulas": [{"formula": "Nb3Mo2", "space_group": "I4/mmm", "share_of_atoms": 0.556, "formation_energy_eV_per_atom": -0.117, "structure_is_from": "Alexandria"}, {"formula": "Ti2Mo", "space_group": "C2/m", "share_of_atoms": 0.333, "formation_energy_eV_per_atom": -0.087, "structure_is_by_analogy": true}, {"formula": "Ti", "share_of_atoms": 0.111}], "energy_above_that_mixture_meV_per_atom": 70}, "notes_on_the_results": {"notes": ["Another structure of this formula, one from Alexandria in space group P3m1, lies 51 meV per atom below the crystal. That structure has a formation energy of −0.075 eV per atom and 16.7 Å³ per atom, and is listed with 3 atoms in its primitive cell. On its own mesh of k-points, that structure's gap is zero in r²SCAN.", "No lower state came from starting with parallel or opposed spins."]}, "run_times": {"relaxation_and_ground_state": ["The learned potential PET-MAD, first guess at the structure, which DFT may not use (3 atoms): 14 s on 4 vCPUs (AMD EPYC).", "r²SCAN single point, 15 runs: from 5 s (3 atoms, 189 k-points, spin-polarised) to 45 s (6 atoms, 384 k-points, spin-polarised, light settings) on 4 vCPUs, summing to 3.8 min.", "r²SCAN single point (6 atoms, 324 k-points, spin-polarised, light settings): 7 s on 16 vCPUs (AMD EPYC).", "r²SCAN relaxation (3 atoms, 768 k-points, 7 steps): 47 s on 4 vCPUs (AMD EPYC 7R43).", "r²SCAN relaxation (3 atoms, 4,116 k-points, 6 steps): 4 s on one H100 GPU.", "r²SCAN single point with band energies (3 atoms, 945 k-points, bands at 678 k-points): 25 s on 4 vCPUs (Intel Xeon Platinum 8488C).", "Together these used 23 vCPU-minutes and 4 s of an H100."]}}